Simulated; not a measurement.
{"formula": "Nb2NiRuSn2", "space_group": "I-42d", "property": "effective masses", "method": {"name": "r²SCAN without spin–orbit coupling or phonons, as the bare bands' conductivity masses, averaged over each edge's carriers at 300 K", "program": "The DFT code and BoltzTraP2 26.3.1", "known_error": "We have no test on the edges of a gap that may lie between d levels, whose masses depend strongly on the functional."}, "notes": ["A carrier's mass is the harmonic mean over directions.", "The distance to the next band is the least at one k-point, among the states within 0.1 eV of the edge.", "Coordinates of k are in the reciprocal axes of the conventional cell.", "The remaining notes are on the crystal's structure and ground state.", "In an intermetallic compound, boride, carbide or silicide of a transition metal, the gap in r²SCAN can be too wide as well as too narrow."], "values": {"electron_mass_mₑ": 0.79, "electron_masses_by_direction_mₑ": {"in the ab plane": 0.65, "along c": 1.4}, "electron_density_of_states_mass_mₑ": 1.3, "effective_density_of_conduction_states_at_300_K_per_cm3": 3.5e+19, "conduction_bottom_at": "near k = (0, 0, 0.81)", "distance_to_the_next_conduction_band_eV": 0.0, "hole_mass_mₑ": 0.54, "hole_masses_by_direction_mₑ": {"in the ab plane": 0.47, "along c": 0.8}, "hole_density_of_states_mass_mₑ": 0.51, "effective_density_of_valence_states_at_300_K_per_cm3": 9.2e+18, "valence_top_at": "Γ", "distance_to_the_next_valence_band_eV": 0.4}, "structure": {"cell": {"a": 6.085, "c": 12.134}, "sites": [["Nb", "8d", 0.2532, 0.25, 0.125], ["Ni", "4a", 0, 0, 0], ["Ru", "4b", 0, 0, 0.5], ["Sn", "8d", 0.7626, 0.25, 0.125]], "relaxed_in": "r²SCAN", "starting_structure": "a calculated one from the Open Quantum Materials Database"}, "ground_state": {"method": "r²SCAN", "program": "dft", "energy_above_hull_meV_per_atom": 0, "magnetic_order": "none"}, "run_times": {"this_property": ["r²SCAN single point with band energies, 3 runs (12 atoms, 5×5×5 k-mesh): from 17 s (bands at 1 k-point) to 31 s (bands at 28 k-points) on 4 vCPUs (AMD EPYC), summing to 71 s.", "r²SCAN single point with band energies, 4 runs (12 atoms, 5×5×5 k-mesh): from 17 s (bands at 127 k-points) to 28 s (bands at 320 k-points) on 16 vCPUs (AMD EPYC), summing to 92 s.", "BoltzTraP2, band interpolation and Boltzmann transport (12 atoms, 8 bands, 282 irreducible k-points): 10 s on 4 vCPUs (AMD EPYC).", "Together these used 30 vCPU-minutes."]}}